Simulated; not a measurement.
{"formula": "Ta5Nb6Au", "space_group": "Immm", "property": "plasma frequency and Fermi velocity", "method": {"name": "r²SCAN", "program": "The DFT code and BoltzTraP2 26.3.1", "known_error": "In our tests on 28 metals, its plasma frequencies missed the measured ones by 13% in the median and were mostly too high, most of all in the magnets Fe and FeSn, at 1.7 and 2.6 times the measured."}, "notes": ["BoltzTraP2 interpolated the bands from 438 irreducible k-points. The sums over the Fermi surface are at 300 K, without spin–orbit coupling. The plasma frequency is Drude's, unscreened. All electrons are taken to have one mean free path λ, which isn't calculated. Correlations that make electrons heavier are left out."], "structure": {"cell": {"a": 4.731, "b": 6.587, "c": 13.793}, "sites": [["Ta", "2a", 0, 0, 0], ["Ta", "4i", 0, 0, 0.3333], ["Ta", "4j", 0.5, 0, 0.1661], ["Nb", "4h", 0, 0.2561, 0.5], ["Nb", "8l", 0, 0.2456, 0.1692], ["Au", "2d", 0.5, 0, 0.5]], "relaxed_in": "r²SCAN", "starting_structure": "a calculated one from the Alexandria database"}, "values": {"plasma_frequency_eV": 4.94, "rms_fermi_velocity_1e5_m_per_s": 4.29, "resistivity_times_mean_free_path_1e-16_ohm_m2": 9.48, "lowest_plasma_frequency_eV": 4.26, "highest_plasma_frequency_eV": 5.87, "resistivity_times_mean_free_path_along_best_axis_1e-16_ohm_m2": 7.18, "resistivity_times_mean_free_path_along_worst_axis_1e-16_ohm_m2": 11.3}, "ground_state": {"method": "r²SCAN", "program": "dft", "energy_above_hull_meV_per_atom": 31, "magnetic_order": "none"}, "notes_on_the_results": {"notes": ["The plasma frequency is 5.87 eV along b, 4.54 along a and 4.26 along c, with a root mean square of 4.94. On their own k-mesh, these sums have 0.91 states per eV and atom at the Fermi level.", "The resistivity times λ is 7.18 × 10⁻¹⁶ Ω m² along b, 11.3 along a and 11.3 along c, with a harmonic mean of 9.48."]}, "run_times": {"this_property": ["r²SCAN single point with band energies, 5 runs (12 atoms, 192 k-points): from 11 s (bands at 66 k-points) to 30 s (bands at 320 k-points) on 16 vCPUs (AMD EPYC), summing to 1.7 min.", "BoltzTraP2, band interpolation and Boltzmann transport, 3 runs (12 atoms, 12 bands): from 3 s (66 irreducible k-points) to 7 s (438 irreducible k-points) on 4 vCPUs (AMD EPYC), summing to 14 s.", "Together these used 28 vCPU-minutes."]}}